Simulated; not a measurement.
{"material": "amorphous Sr₀.₇La₀.₃O₀.₇N₀.₃ on monolayer WS₂", "family": "amorphous insulators on monolayer channels", "design": {"channel": "WS2", "host": "Sr", "guest": "La", "share": 0.3, "nitrogen": 0.3}, "what": "one periodic stack of partly crystallised Sr₀.₇La₀.₃O₀.₇N₀.₃ and monolayer WS₂, with two interfaces", "formula": "La16Sr38W12H8N18O39S24", "method": "A stack is periodic, with one perfect trigonal prismatic sheet of 12 formula units between the two faces of a film of the insulator. The film was melted and quenched alone by the learned potential PET-MAD, with every mass set to 25 u, and four hydrogens on each face, which extra anions balance (two H₂O in an oxide). Restraints kept it within 21 Å, the anions apart, and each hydrogen on an anion near its face. That potential, with D3's dispersion, laid the sheet on the film and set the stack's height. Then r²SCAN+rVV10 relaxed its atoms for up to about eight steps at Γ, and r²SCAN at one other k-point lined up the sheet and the film's middle by the potentials at their atoms. The insulator's edges are medians over 6 cells of the glass alone, which PET-MAD quenched and r²SCAN relaxed. They are from PBE0 with 1/ε∞ of exact exchange, in one snapshot of PET-MAD's zero-point and 300 K vibrations. The sheet is cut from the 2H crystal, as r²SCAN+rVV10 relaxes that. Its edges are the free sheet's in HSE06, each moved as spin–orbit coupling moves r²SCAN's. The code is our DFT code, but for the crystal, the spin–orbit shifts and the glass's ε∞, which are VASP's.", "check_against_measurements": {"summary": "This method failed its check, against 20 barriers for holes by photoemission on MoS₂ and WS₂ of one or more layers. A change of insulator was 1.31 eV off (root mean square), where 0.5 was allowed and predicting no change gives 1.28. The values were 1.0 eV off, and the worst, one each of TiO₂ and ZnO, 2.5 eV. Three changes of channel on silica were 0.95 eV off, against 0.57. Six conduction edges by internal photoemission were from 0.4 eV too low to 1.4 eV too high. These figures are from before hydrogen was tethered to the anions in the melt. The channel's gap, which the barrier for electrons subtracts, is unchecked, as are the density, the permittivity and the bonds.", "properties": {}}, "caveats": ["The barriers rest on the dipoles of the film's faces, which the potential and the assumed amount of hydrogen set, and the standard errors leave that out. The potential feels no long-range field, and nothing keeps a film unpolarised. So a stack's barriers are for the film's middle, between faces whose own can differ by 2 eV. An insulator that is grown on a sheet may meet it quite differently, and its screening of the sheet's gap isn't included.", "A stack has a gap if r²SCAN gives it over 0.3 eV at its one k-point. The others are averaged in, and the mean is unsound if they are the majority.", "By our own rule, a cell is partly crystallised if its cations' strongest Bragg peak is over half a perfect crystal's. Glassy ones have 0.15 to 0.4 of it, and some lie between.", "The hybrid's gaps of these glasses can miss those of real films by about 2 eV either way. Silica's is 9.9 eV against a measured 8.9 (Afanas'ev and Stesmans, 2000).", "The quick quench leaves defects in some films, such as molecules of water, or silicon with under four anions."], "caution": "Some of these results are doubtful; see the notes after them.", "this_stack": {"electron_barrier_ev": null, "hole_barrier_ev": null, "r2scan_gap_at_one_k_point_ev": 0.021}, "mean_of_all_stacks": {"electron_barrier_ev": null, "hole_barrier_ev": null, "percent_with_a_gap": 0.0}, "partly_crystallised": true, "strongest_bragg_peak_of_the_cations": 0.556, "closest_pair_across_without_hydrogen": {"atoms": "S–La", "angstrom": 2.91}, "hydrogens_on_no_anion": 0, "oxygens_with_two_or_more_hydrogens": 0, "quench_ps": 15.6, "structure_from_learned_potential": {"lattice_angstrom": [[10.97, 0.0, 0.0], [-5.485, 9.5, 0.0], [0.0, 0.0, 27.934]], "sites_fractional": [["W", 0.1885, 0.6862, 0.0643], ["S", 0.8556, 0.3533, 0.0075], ["S", 0.8569, 0.3548, 0.12], ["W", 0.3559, 0.0205, 0.0631], ["S", 0.0233, 0.6838, 0.0067], ["S", 0.0219, 0.6878, 0.1193], ["W", 0.188, 0.1861, 0.0616], ["S", 0.855, 0.8511, 0.0075], ["S", 0.8549, 0.8521, 0.1172], ["W", 0.3561, 0.5194, 0.0634], ["S", 0.021, 0.1873, 0.0063], ["S", 0.0225, 0.186, 0.1185], ["W", 0.5222, 0.8531, 0.0646], ["S", 0.1896, 0.5204, 0.0084], ["S", 0.1891, 0.5182, 0.1193], ["W", 0.5229, 0.3531, 0.063], ["S", 0.1897, 0.0191, 0.0057], ["S", 0.1872, 0.0198, 0.1171], ["W", 0.687, 0.6832, 0.0634], ["S", 0.3563, 0.3542, 0.0067], ["S", 0.3549, 0.3507, 0.1182], ["W", 0.8555, 0.0209, 0.0628], ["S", 0.5213, 0.6869, 0.0076], ["S", 0.5223, 0.6854, 0.12], ["W", 0.689, 0.1882, 0.0642], ["S", 0.3563, 0.853, 0.0084], ["S", 0.3548, 0.8542, 0.1201], ["W", 0.8557, 0.5199, 0.0634], ["S", 0.5229, 0.1865, 0.0074], ["S", 0.5205, 0.1865, 0.1198], ["W", 0.0231, 0.8513, 0.0618], ["S", 0.6894, 0.519, 0.0069], ["S", 0.6886, 0.5189, 0.1197], ["W", 0.0214, 0.3528, 0.0632], ["S", 0.6871, 0.0217, 0.0087], ["S", 0.6906, 0.021, 0.1201], ["Sr", 0.8323, 0.6474, 0.388], ["Sr", 0.8564, 0.0077, 0.3833], ["N", 0.6607, 0.051, 0.3578], ["La", 0.8681, 0.7101, 0.6032], ["N", 0.5517, 0.8364, 0.2554], ["Sr", 0.1035, 0.9199, 0.3063], ["O", 0.7668, 0.2035, 0.6802], ["Sr", 0.4752, 0.8918, 0.4738], ["O", 0.3643, 0.1962, 0.5711], ["Sr", 0.1633, 0.4674, 0.587], ["Sr", 0.5395, 0.5739, 0.4655], ["O", 0.0285, 0.3367, 0.3638], ["O", 0.2251, 0.0207, 0.2295], ["N", 0.137, 0.5949, 0.2288], ["O", 0.6833, 0.6631, 0.7658], ["Sr", 0.7149, 0.8822, 0.9189], ["La", 0.2583, 0.6953, 0.9051], ["Sr", 0.5325, 0.7328, 0.8136], ["O", 0.3206, 0.3485, 0.4687], ["N", 0.6058, 0.6068, 0.8845], ["O", 0.2863, 0.6327, 0.8258], ["O", 0.9963, 0.1021, 0.4606], ["Sr", 0.1213, 0.5651, 0.318], ["Sr", 0.8466, 0.3846, 0.6199], ["O", 0.3402, 0.0168, 0.4431], ["La", 0.8529, 0.7146, 0.8329], ["La", 0.2372, 0.7282, 0.6517], ["N", 0.9181, 0.7783, 0.2425], ["O", 0.0736, 0.1374, 0.7018], ["Sr", 0.9002, 0.7379, 0.716], ["Sr", 0.49, 0.4532, 0.3481], ["Sr", 0.1466, 0.9836, 0.8765], ["O", 0.4087, 0.1337, 0.6813], ["Sr", 0.8762, 0.8585, 0.4887], ["O", 0.3328, 0.5339, 0.3151], ["N", 0.9135, 0.0366, 0.2822], ["Sr", 0.4806, 0.2389, 0.4891], ["N", 0.3961, 0.54, 0.6381], ["Sr", 0.2157, 0.3946, 0.7094], ["N", 0.0142, 0.6039, 0.57], ["La", 0.9305, 0.4345, 0.8593], ["O", 0.3541, 0.3485, 0.7751], ["La", 0.8733, 0.0823, 0.6494], ["O", 0.5746, 0.4943, 0.2642], ["La", 0.1599, 0.8039, 0.5291], ["La", 0.8232, 0.4842, 0.5013], ["O", 0.0452, 0.9237, 0.5564], ["O", 0.5924, 0.9367, 0.6473], ["Sr", 0.45, 0.0804, 0.3533], ["O", 0.6237, 0.2537, 0.7747], ["N", 0.6843, 0.2904, 0.8845], ["La", 0.1866, 0.76, 0.7897], ["O", 0.3602, 0.7956, 0.7242], ["O", 0.3179, 0.6883, 0.4286], ["Sr", 0.8092, 0.3215, 0.386], ["La", 0.0028, 0.9857, 0.2107], ["O", 0.1031, 0.8262, 0.6635], ["Sr", 0.5052, 0.0812, 0.5987], ["N", 0.8877, 0.9312, 0.858], ["Sr", 0.8246, 0.5347, 0.2452], ["O", 0.0787, 0.4907, 0.671], ["La", 0.7205, 0.0842, 0.2788], ["La", 0.5197, 0.4326, 0.6031], ["Sr", 0.1861, 0.0609, 0.6356], ["Sr", 0.1527, 0.1736, 0.5307], ["Sr", 0.7244, 0.7619, 0.2876], ["O", 0.9424, 0.5922, 0.78], ["N", 0.0819, 0.7219, 0.8705], ["O", 0.9241, 0.3684, 0.4642], ["O", 0.8019, 0.8414, 0.6537], ["O", 0.6547, 0.7164, 0.3772], ["Sr", 0.4655, 0.7689, 0.352], ["N", 0.364, 0.8331, 0.5643], ["O", 0.2704, 0.8323, 0.3269], ["O", 0.6783, 0.2499, 0.5443], ["Sr", 0.5122, 0.3482, 0.8429], ["Sr", 0.2087, 0.3813, 0.8412], ["O", 0.2213, 0.3117, 0.2215], ["O", 0.6596, 0.9691, 0.7767], ["Sr", 0.1314, 0.2695, 0.3031], ["N", 0.6735, 0.6003, 0.5455], ["Sr", 0.8849, 0.3797, 0.739], ["O", 0.0152, 0.9009, 0.3851], ["La", 0.5747, 0.0765, 0.8383], ["O", 0.3414, 0.0081, 0.8189], ["Sr", 0.8327, 0.1563, 0.511], ["O", 0.5278, 0.1249, 0.2657], ["N", 0.9754, 0.2866, 0.8033], ["O", 0.2949, 0.2428, 0.8889], ["Sr", 0.3425, 0.8814, 0.2377], ["O", 0.0401, 0.897, 0.7822], ["O", 0.8862, 0.5251, 0.3286], ["Sr", 0.3975, 0.5694, 0.2334], ["N", 0.9914, 0.2163, 0.5828], ["N", 0.3152, 0.2034, 0.3265], ["Sr", 0.15, 0.4237, 0.4372], ["O", 0.9794, 0.7043, 0.4652], ["La", 0.5516, 0.0475, 0.7159], ["O", 0.6736, 0.889, 0.5021], ["Sr", 0.2009, 0.1303, 0.414], ["Sr", 0.1699, 0.7929, 0.409], ["O", 0.5156, 0.8702, 0.8817], ["N", 0.6561, 0.4312, 0.4342], ["Sr", 0.2538, 0.1007, 0.7517], ["O", 0.1113, 0.4629, 0.9031], ["N", 0.7224, 0.5076, 0.653], ["Sr", 0.5736, 0.4072, 0.7267], ["La", 0.9044, 0.0519, 0.7872], ["La", 0.4101, 0.2404, 0.2462], ["Sr", 0.5644, 0.7812, 0.5794], ["Sr", 0.5743, 0.7373, 0.6946], ["H", 0.1204, 0.5082, 0.2099], ["H", 0.1926, 0.3078, 0.1886], ["H", 0.5925, 0.8518, 0.2211], ["H", 0.1077, 0.6435, 0.2038], ["H", 0.6518, 0.5802, 0.9116], ["H", 0.5109, 0.5778, 0.9004], ["H", 0.6713, 0.284, 0.9209], ["H", 0.305, 0.267, 0.9222]]}, "structure_after_r2scan": {"lattice_angstrom": [[10.97, 0.0, 0.0], [-5.485, 9.5, 0.0], [0.0, 0.0, 27.934]], "sites_fractional": [["W", 0.2061, 0.7439, 0.0641], ["S", 0.8719, 0.4105, 0.0073], ["S", 0.8708, 0.411, 0.1201], ["W", 0.3719, 0.0795, 0.0638], ["S", 0.0405, 0.7427, 0.0073], ["S", 0.0385, 0.7434, 0.1196], ["W", 0.2055, 0.2425, 0.063], ["S", 0.8703, 0.9053, 0.0086], ["S", 0.8645, 0.905, 0.1146], ["W", 0.3802, 0.5815, 0.0631], ["S", 0.0405, 0.2458, 0.0066], ["S", 0.0388, 0.2424, 0.1191], ["W", 0.5405, 0.9128, 0.0636], ["S", 0.2076, 0.5769, 0.0089], ["S", 0.2102, 0.5771, 0.1189], ["W", 0.5418, 0.4109, 0.0632], ["S", 0.208, 0.0789, 0.0061], ["S", 0.2057, 0.0784, 0.1198], ["W", 0.6902, 0.7306, 0.062], ["S", 0.3735, 0.4096, 0.0068], ["S", 0.3738, 0.4101, 0.1193], ["W", 0.8732, 0.0808, 0.0623], ["S", 0.5345, 0.7472, 0.005], ["S", 0.5378, 0.7463, 0.1208], ["W", 0.704, 0.2458, 0.0637], ["S", 0.3724, 0.912, 0.0082], ["S", 0.3733, 0.9114, 0.1201], ["W", 0.8725, 0.5771, 0.0633], ["S", 0.5383, 0.2439, 0.0067], ["S", 0.5387, 0.2452, 0.1209], ["W", 0.0457, 0.9129, 0.0627], ["S", 0.7063, 0.5726, 0.0057], ["S", 0.7061, 0.5752, 0.1204], ["W", 0.0367, 0.4091, 0.0637], ["S", 0.7053, 0.0809, 0.0072], ["S", 0.7077, 0.0792, 0.1195], ["Sr", 0.8185, 0.6202, 0.3922], ["Sr", 0.844, 0.9966, 0.3858], ["N", 0.6304, 0.9892, 0.3584], ["La", 0.8674, 0.6847, 0.6104], ["N", 0.5227, 0.7579, 0.2612], ["Sr", 0.0766, 0.8217, 0.3064], ["O", 0.8173, 0.2123, 0.6876], ["Sr", 0.4606, 0.8377, 0.4772], ["O", 0.3573, 0.1645, 0.5658], ["Sr", 0.1862, 0.5017, 0.584], ["Sr", 0.5068, 0.5236, 0.4628], ["O", 0.9797, 0.248, 0.3583], ["O", 0.1962, 0.9357, 0.2306], ["N", 0.0847, 0.5112, 0.2282], ["O", 0.7026, 0.7092, 0.765], ["Sr", 0.7335, 0.9268, 0.9171], ["La", 0.2702, 0.7332, 0.9073], ["Sr", 0.5424, 0.7813, 0.8108], ["O", 0.316, 0.2787, 0.4551], ["N", 0.6176, 0.651, 0.8841], ["O", 0.2981, 0.6717, 0.8307], ["O", 0.9903, 0.0836, 0.4598], ["Sr", 0.0902, 0.4815, 0.3154], ["Sr", 0.8532, 0.3612, 0.615], ["O", 0.3067, 0.9286, 0.4491], ["La", 0.867, 0.7545, 0.8339], ["La", 0.2683, 0.7662, 0.66], ["N", 0.8826, 0.7052, 0.2427], ["O", 0.0732, 0.1169, 0.699], ["Sr", 0.935, 0.8173, 0.72], ["Sr", 0.4565, 0.3705, 0.3552], ["Sr", 0.1591, 0.0231, 0.8727], ["O", 0.3796, 0.0501, 0.6746], ["Sr", 0.8478, 0.84, 0.4985], ["O", 0.2966, 0.4463, 0.3206], ["N", 0.8805, 0.9756, 0.272], ["Sr", 0.4682, 0.1879, 0.4864], ["N", 0.4136, 0.5338, 0.6383], ["Sr", 0.2179, 0.392, 0.7011], ["N", 0.9917, 0.5778, 0.5587], ["La", 0.9474, 0.4769, 0.8563], ["O", 0.3656, 0.3822, 0.7695], ["La", 0.8826, 0.0754, 0.6442], ["O", 0.5493, 0.4095, 0.2725], ["La", 0.1531, 0.8103, 0.5279], ["La", 0.8171, 0.4764, 0.5004], ["O", 0.0336, 0.917, 0.5589], ["O", 0.6061, 0.949, 0.646], ["Sr", 0.4067, 0.9827, 0.3567], ["O", 0.5802, 0.2588, 0.7682], ["N", 0.6991, 0.3459, 0.8796], ["La", 0.199, 0.7924, 0.7921], ["O", 0.4022, 0.8121, 0.7321], ["O", 0.3274, 0.6108, 0.437], ["Sr", 0.7871, 0.2857, 0.3854], ["La", 0.9801, 0.9122, 0.2092], ["O", 0.0837, 0.806, 0.6593], ["Sr", 0.5042, 0.0582, 0.5939], ["N", 0.9004, 0.972, 0.8557], ["Sr", 0.7905, 0.4652, 0.2519], ["O", 0.1066, 0.5222, 0.6671], ["La", 0.6867, 0.0174, 0.2786], ["La", 0.5181, 0.4141, 0.5997], ["Sr", 0.186, 0.0465, 0.633], ["Sr", 0.1519, 0.1646, 0.5292], ["Sr", 0.7271, 0.7274, 0.2985], ["O", 0.9479, 0.6313, 0.7773], ["N", 0.0911, 0.7542, 0.8713], ["O", 0.952, 0.3934, 0.4518], ["O", 0.7922, 0.8273, 0.6501], ["O", 0.6083, 0.629, 0.3823], ["Sr", 0.4395, 0.6918, 0.3536], ["N", 0.3423, 0.7975, 0.5675], ["O", 0.2342, 0.7359, 0.3366], ["O", 0.6824, 0.2432, 0.5427], ["Sr", 0.5216, 0.3937, 0.8405], ["Sr", 0.2231, 0.4247, 0.8384], ["O", 0.2067, 0.245, 0.2227], ["O", 0.6792, 0.0217, 0.7829], ["Sr", 0.1026, 0.1802, 0.3029], ["N", 0.6666, 0.592, 0.5436], ["Sr", 0.9188, 0.4342, 0.7292], ["O", 0.952, 0.8616, 0.3678], ["La", 0.5829, 0.1147, 0.8407], ["O", 0.3508, 0.0305, 0.8239], ["Sr", 0.8439, 0.1688, 0.5088], ["O", 0.4814, 0.0273, 0.2674], ["N", 0.9938, 0.335, 0.799], ["O", 0.3071, 0.2829, 0.8858], ["Sr", 0.3121, 0.795, 0.2343], ["O", 0.077, 0.9407, 0.7867], ["O", 0.8841, 0.4993, 0.3342], ["Sr", 0.3956, 0.4914, 0.2413], ["N", 0.0053, 0.2334, 0.5805], ["N", 0.2867, 0.1165, 0.3304], ["Sr", 0.1358, 0.3423, 0.4269], ["O", 0.9756, 0.7143, 0.464], ["La", 0.583, 0.0746, 0.715], ["O", 0.679, 0.9148, 0.5126], ["Sr", 0.1564, 0.0243, 0.4154], ["Sr", 0.1349, 0.6563, 0.4205], ["O", 0.5295, 0.9101, 0.8837], ["N", 0.6561, 0.3884, 0.4386], ["Sr", 0.3008, 0.1356, 0.7523], ["O", 0.1209, 0.4974, 0.9039], ["N", 0.7154, 0.469, 0.6499], ["Sr", 0.6068, 0.4653, 0.7282], ["La", 0.9214, 0.1028, 0.7843], ["La", 0.379, 0.1557, 0.2512], ["Sr", 0.5755, 0.7704, 0.5834], ["Sr", 0.5726, 0.7427, 0.6952], ["H", 0.0896, 0.43, 0.2118], ["H", 0.169, 0.2406, 0.1913], ["H", 0.5726, 0.7763, 0.2281], ["H", 0.054, 0.551, 0.2007], ["H", 0.6552, 0.613, 0.9104], ["H", 0.5262, 0.6348, 0.8998], ["H", 0.6935, 0.3541, 0.9161], ["H", 0.3096, 0.3054, 0.9194]]}, "definitions": "The barrier for holes is the channel's valence edge less the insulator's, and that for electrons is the insulator's conduction edge less the channel's. By our own rule, the glass's valence edge passes over one filled level for every 20 anions, which in oxides usually puts it 0.2 to 0.7 eV under the highest, and with nitrogen can put it further. Its conduction edge passes over up to as many empty levels that are spread over fewer than ten atoms.", "notes_on_the_results": {"caveats": ["Half or more of this design's stacks partly crystallised, so its mean barriers aren't those of a wholly amorphous insulator."], "why_null": "Most of this design's stacks have no gap, so charge can cross their interfaces and pin the line-up. The mean barriers are left null, as are those of each stack with no gap."}, "run_times": ["r²SCAN and HSE06 on the channel in our DFT code, 2 runs (3 to 12 atoms): 22 to 28 s each on 16 vCPUs (AMD EPYC, Intel Xeon).", "melt, quench and vibrations of the glass with PET-MAD, 6 runs (100 atoms): 1,282 to 2,159 s each on 4 vCPUs (AMD EPYC).", "r²SCAN relaxation of the glass in our DFT code, 6 runs (100 atoms): 199 to 1,052 s each on 16 vCPUs (AMD EPYC, Intel Xeon).", "levels of the glass in our DFT code, once with HSE06 and twice with dielectric-dependent PBE0, 6 runs (100 atoms): 358 to 987 s each on 16 vCPUs (AMD EPYC, Intel Xeon).", "melt and quench of the film with PET-MAD, 16 runs (119 atoms): 1,651 to 2,405 s each on 4 vCPUs (AMD EPYC).", "relaxation of the sheet on the film with PET-MAD and D3, 16 runs (155 atoms): 292 to 1,172 s each on 4 vCPUs (AMD EPYC).", "r²SCAN+rVV10 relaxation of the stack in our DFT code, 16 runs (155 atoms): 101 to 219 s each on 16 vCPUs (AMD EPYC, Intel Xeon)."]}